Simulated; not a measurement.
{"formula": "MgZnSe2", "space_group": "Pmn2_1", "property": "lattice thermal conductivity", "of": {"temperature_K": 600}, "method": {"name": "the phonons' Boltzmann equation with three-phonon, four-phonon and isotope scattering, and wave-like tunnelling between branches, on forces from r²SCAN+rVV10", "program": "The DFT code, phono3py 4.13 and FourPhonon 1.3, with our own scripts for the force constants", "known_error": "In our test of r²SCAN near 300 K on 44 crystals that are bonded in three dimensions, it lay typically 13% above single crystals' measured values and 50% above polycrystals', and one in ten was off by a factor of 2."}, "notes": ["Mg and Zn are ordered here on sites with like surroundings, over which a real sample may mix them at random. The conductivity is the ordered model's. Scattering by disorder is left out, so the disordered alloy's may be several times lower, above all where it mixes unlike masses.", "The conductivity is a mean over directions, for the perfect lattice as it is at 0 K, whether or not that survives to this temperature.", "The force constants were fitted to the forces in 178 randomly displaced supercells, with Born charges found by perturbation theory with r²SCAN.", "The strongest bonds set the cubic forces' share, which says little of a loosely held atom.", "The carriers' medians are weighted by the heat that each mode carries, and that of the free path needn't be the product of the other two. These medians follow whichever modes still carry the heat, so more scattering can raise them.", "Branches are counted from the lowest at each wavevector.", "The phonons' mesh has 1,155 wavevectors, and a listed mode's share of the heat is that of all its equivalent wavevectors together. The modes nearest Γ also stand for the longer waves that the mesh misses, so their shares, and those of the lowest frequencies, depend on the mesh. The four-phonon rates are sampled at random, so the lifetime and share of a mode that is scattered mostly that way can be far off.", "Tunnelling between branches is in the conductivity, and is left out of the shares of the heat and of the medians.", "The grains' walls are taken to scatter every phonon. The values by axis within one grain have the bulk crystal's tunnelling.", "An element's sites are numbered in the order in which the structure lists them.", "Wavevectors q are in the reciprocal axes of the conventional cell.", "The remaining notes are on the crystal's structure and ground state.", "The gap in r²SCAN+rVV10 is typically 20 to 30% too narrow, by our tests."], "values": {"conductivity_W_per_m_K": 5.6, "conductivity_by_axis_W_per_m_K": {"a": 6.0, "b": 5.3, "c": 5.5}, "isotopically_pure_conductivity_W_per_m_K": 5.7, "conductivity_in_100_nm_grains_W_per_m_K": 3.5, "conductivity_by_axis_within_one_100_nm_grain_W_per_m_K": {"a": 4.0, "b": 3.2, "c": 3.2}, "frequency_below_which_heat_is_carried_in_100_nm_grains_cm-1": {"50%": 56, "90%": 110}, "percent_of_heat_by_the_lowest_three_branches_in_100_nm_grains": 58, "lattice_thermal_diffusivity_mm2_per_s": 3.3, "isochoric_heat_capacity_MJ_per_m3_K": 1.68, "heat_carriers": {"median_free_path_nm": 49, "median_speed_km_per_s": 2.2, "median_lifetime_ps": 21, "percent_of_heat_capacity_that_carries_half_the_heat": 1.3}, "frequency_below_which_heat_is_carried_cm-1": {"50%": 42, "90%": 95}, "percent_of_heat_by_frequency_cm-1": {"0 to 20": 13, "20 to 40": 33, "40 to 60": 24, "60 to 80": 12, "80 to 100": 9, "100 to 120": 4, "over 120": 5}, "percent_of_heat_by_branch": {"1": 26, "2": 25, "3": 21, "4": 6, "5": 3, "6": 3, "7 to 24": 17}, "modes_that_carry_the_most_heat": [{"branch": 3, "at": "q = (1/15, 1/7, 1/11)", "equivalent_wavevectors": 8, "frequency_cm-1": 42, "speed_km_per_s": 4.2, "lifetime_ps": 37, "percent_of_heat": 2.5}, {"branch": 3, "at": "q = (0, 1/7, 0)", "equivalent_wavevectors": 2, "frequency_cm-1": 26, "speed_km_per_s": 4.4, "lifetime_ps": 87, "percent_of_heat": 2.3}, {"branch": 3, "at": "q = (1/15, 0, 0)", "equivalent_wavevectors": 2, "frequency_cm-1": 25, "speed_km_per_s": 4.5, "lifetime_ps": 87, "percent_of_heat": 2.2}, {"branch": 3, "at": "q = (0, 0, 1/11)", "equivalent_wavevectors": 2, "frequency_cm-1": 22, "speed_km_per_s": 4.2, "lifetime_ps": 100, "percent_of_heat": 2.2}, {"branch": 3, "at": "q = (0, 1/7, 1/11)", "equivalent_wavevectors": 4, "frequency_cm-1": 38, "speed_km_per_s": 4.7, "lifetime_ps": 42, "percent_of_heat": 2.1}, {"branch": 3, "at": "q = (1/15, 1/7, 0)", "equivalent_wavevectors": 4, "frequency_cm-1": 33, "speed_km_per_s": 4.0, "lifetime_ps": 49, "percent_of_heat": 1.8}, {"branch": 1, "at": "q = (1/15, 1/7, 0)", "equivalent_wavevectors": 4, "frequency_cm-1": 19, "speed_km_per_s": 2.5, "lifetime_ps": 130, "percent_of_heat": 1.8}, {"branch": 2, "at": "q = (1/15, 1/7, 0)", "equivalent_wavevectors": 4, "frequency_cm-1": 20, "speed_km_per_s": 2.4, "lifetime_ps": 120, "percent_of_heat": 1.5}], "heat_capacity_weighted_anharmonic_linewidth_percent_of_frequency": 2.5, "that_linewidth_without_four_phonon_scattering_percent": 1.0, "cubic_forces_at_classical_thermal_displacements_percent_of_harmonic": 30, "four_phonon_percent_of_heat_carrying_phonons_scattering": 25, "tunnelling_percent_of_conductivity": 3}, "structure": {"cell": {"a": 4.08, "b": 8.203, "c": 5.783}, "sites": [["Mg", "2a", 0, 0.1315, 0], ["Zn", "2a", 0, 0.6188, 0.004], ["Se", "2a", 0, 0.3832, 0.264], ["Se", "2a", 0, 0.8679, 0.2374]], "relaxed_in": "r²SCAN+rVV10", "starting_structure": "a calculated one from the Alexandria database"}, "ground_state": {"method": "r²SCAN+rVV10", "program": "dft", "energy_above_hull_meV_per_atom": 25, "magnetic_order": "none"}, "notes_on_the_results": {"notes": ["The conductivity would be 39% higher without four-phonon scattering, and 1% lower in the relaxation-time approximation.", "Our own correction for the longest sound waves, which phono3py's mesh samples poorly, gives 11% of the conductivity.", "Tunnelling isn't calculated again for the mean values without four-phonon scattering, with one isotope of each element and in grains, but is held at 0.15 W/(m K).", "By the fitted force constants, the lowest optical mode at Γ is 60 cm⁻¹, moving the atoms mostly along a, with 64% of its kinetic energy on Se (44% on Se2 and 20% on Se1), 22% on Zn and 14% on Mg; and the lowest mode of the waves that double the cell, at q = (0, 1/2, 0), is 30 cm⁻¹, moving the atoms mostly along a, with 56% of its kinetic energy on Se (47% on Se1) and 41% on Zn. Under 40 cm⁻¹ the fit can be off by tens of cm⁻¹, and can hide a weak instability.", "A separate calculation of its harmonic spectrum, by frozen waves, found no imaginary mode at its own wavevectors."]}, "run_times": {"this_property": ["Drawing of randomly displaced supercells: 1 s on 4 vCPUs (Intel Xeon).", "r²SCAN+rVV10 single point, 15 runs: from 6 s (32 atoms, 8 k-points) to 24 s (40 atoms, 3×3×3 k-mesh) on 16 vCPUs, summing to 3.2 min.", "r²SCAN+rVV10 single point, 167 runs: from 11 s (24 atoms, 12 k-points) to 2.6 min (24 atoms, 36 k-points) on 4 vCPUs, summing to 90 min.", "r²SCAN DFPT permittivity and Born charges with their ground state (8 atoms, 80 k-points, 350-point k-mesh for the density and further k-points of its own for the field's response): 69 s on 16 vCPUs (Intel Xeon).", "phono3py and FourPhonon, phonon Boltzmann transport with three-phonon scattering and randomly sampled four-phonon processes, after a fit of force constants to given forces (8 atoms, 1,155 three-phonon q-points): 2.7 min on 16 vCPUs (AMD EPYC).", "Together these used 7.9 vCPU-hours."]}}